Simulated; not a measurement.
{"formula": "MgRhGa", "space_group": "I4mm", "property": "orbital make-up of the electronic states", "method": {"name": "r²SCAN, with Löwdin's projections of the states", "program": "our DFT code", "known_error": "In our tests on 61 crystals, our DFT code and VASP agreed within 0.05 eV on a centre and 1 point on a share nine times in ten, but another choice of orbitals often changes a share by 10 to 60% of itself, and typically moves a centre by 0.1 eV, or by 0.3 for an early metal's d and 0.7 for a metal's p."}, "notes": ["Our DFT code projects the states on free atoms' orbitals, made orthogonal by Löwdin's method, and our own script averages over energy, so counts and shares are approximate.", "A shell's centre is the mean energy of the middle 80% of its filled states, over all its element's atoms, and its marks are the means around their 10% and 90% points. Its count includes its share of the bonds, so a formally empty shell has one too.", "Energies are from the Fermi level, and states are counted down to −12 eV, or −17 for Ga 4s and Ga 4p. A shell may have gaps between its marks, so its centre is a mean and needn't be a level. Weight in a distant band can pull a mark far out, and the centre too.", "Densities of states are of both spins, and are converged to about 5%, except beside narrow peaks and in dips. Those at the Fermi level are averaged over about 0.1 eV, so beside a steep edge they take in its tail.", "The rest of the states lies in shells that aren't named, such as most elements' outer s, or in no orbital, as between the atoms. Most metals' empty p shells aren't projected on, so their neighbours' counts and shares take in part of that weight."], "caution": "The crystal's structure or ground state is in some doubt; see the notes after the results.", "values": {"filled_shells": {"Rh 4d": {"electrons_per_atom": 8.6, "centre_eV": -2.66, "lower_mark_eV": -4.5, "upper_mark_eV": -1.3}, "Ga 4s": {"electrons_per_atom": 1.3, "centre_eV": -6.89, "lower_mark_eV": -9.3, "upper_mark_eV": -1.8}, "Ga 4p": {"electrons_per_atom": 2.5, "centre_eV": -3.49, "lower_mark_eV": -7.0, "upper_mark_eV": -0.6}}, "states_at_the_fermi_level_per_eV_per_atom": 0.41, "mean_states_per_eV_per_atom_in_ranges_from_the_fermi_level": {"−1.5 to 0 eV": 0.4, "−0.3 to 0 eV": 0.51, "0 to 0.3 eV": 0.46, "0 to 1.5 eV": 0.32}, "shares_at_the_fermi_level_percent": {"Rh 4d": 41, "Ga 4p": 35, "Ga 4s": 10, "the rest": 14}, "states_at_the_fermi_level_per_eV_per_atom_of_its_element": {"Rh 4d": 0.5, "Ga 4s": 0.13, "Ga 4p": 0.44}}, "structure": {"cell": {"a": 3.154, "c": 9.226}, "sites": [["Mg", "2a", 0, 0, 0], ["Rh", "2a", 0, 0, 0.3265], ["Ga", "2a", 0, 0, 0.6917]], "relaxed_in": "r²SCAN", "starting_structure": "a calculated one from the Alexandria database"}, "ground_state": {"method": "r²SCAN", "program": "our DFT code", "energy_above_hull_meV_per_atom": 67, "magnetic_order": "ferromagnetic"}, "notes_on_the_results": {"notes": ["Within 1.5 eV of the Fermi level the density of states, per eV and atom and averaged over about 0.1 eV, is highest (0.82) at the lower end of that range. Within 1.5 eV of the Fermi level it is lowest (0.21) at +1.10 eV.", "The remaining notes are on the crystal's structure and ground state.", "DFT often gives a metal weak moments that the real one lacks, so this one's may not be real."]}, "run_times": {"this_property": ["Our DFT code, r²SCAN single point with density of states (3 atoms, 12×12×12 k-mesh, 22×22×22 k-mesh for the density of states, spin-polarised): 24 s on 16 vCPUs (Intel Xeon)."]}}